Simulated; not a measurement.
{"formula": "CeGeOS2", "space_group": "P2_1/m", "property": "relaxed structure and formation energy", "method": {"name": "r²SCAN", "program": "dft", "known_error": "On layered and molecular crystals in our tests, it missed measured formation enthalpies by 0.09 eV per atom on average, and without dispersion forces made volumes 4% too large. Its competing phases and elements may have used any of our builds. Put on one zero, their energies agreed within 0.13 meV per atom in nine of ten, but about one magnetic run in fifty ended in another state."}, "notes": ["A learned potential took the relaxation's first steps, and DFT finished it. No distortion of lower symmetry was looked for, except any that an order of spins or orbitals brings, so the crystal may be unstable against one.", "The hull is built from a list of measured and predicted phases of these elements, in the same method. Most of those were relaxed by a learned potential and then loosely by DFT, which in a few left the potential's cell as it was.", "A label such as S1 counts that element's sites, in the structure's order.", "Our list of phases has no other structure of this formula, so none was compared.", "r²SCAN leaves the 4f electron of trivalent Ce at the Fermi level, which can make an insulator a metal. A partly filled 4f shell has several states in r²SCAN, and a calculation can end in one that is up to 0.1 eV per atom above the lowest."], "caution": "Some of these results are doubtful; see the notes after them.", "values": {"formation_energy_eV_per_atom": -1.859, "energy_above_hull_meV_per_atom": 46, "cohesive_energy_eV_per_atom": 5.18, "band_gap_eV": 0.0, "states_at_fermi_level_per_eV_per_atom": 0.21, "unenhanced_sommerfeld_coefficient_mJ_per_K2_per_mol_of_atoms": 0.49, "density_g_per_cm3": 5.3, "volume_Å3_per_atom": 18.35, "magnetic_order": "none", "dimensions_of_bonding": 2, "is_polar": false, "nearest_neighbours_Å": {"Ce–O": 2.29, "Ge–S": 2.38}, "neighbours": {"Ce": "4 O (2 at 2.29, 1 at 2.38 and 1 at 2.41 Å) and 5 S (2 at 2.96 and 3 at 2.99 Å) [1 more S at 3.69 Å]", "Ge": "3 S (1 at 2.38 and 2 at 2.44 Å) [GeS₃ trigonal pyramid]", "O": "4 Ce (2 at 2.29, 1 at 2.38 and 1 at 2.41 Å)", "S1": "2 Ge at 2.44 Å (103° apart) and 1 Ce at 2.99 Å", "S2": "1 Ge at 2.38 Å and 4 Ce (2 at 2.96 and 2 at 2.99 Å)"}, "shortest_distances_of_other_pairs_Å": {"Ge–Ge": 3.43, "Ce–Ce": 3.77}, "lowest_mixture_of_other_formulas": [{"formula": "Ce4O4S3", "space_group": "Pbam", "share_of_atoms": 0.55, "formation_energy_eV_per_atom": -3.19, "structure_is_from": "the Materials Project"}, {"formula": "GeS2", "space_group": "P2_1/c", "share_of_atoms": 0.375, "formation_energy_eV_per_atom": -0.402, "structure_is_from": "the Materials Project"}, {"formula": "Ge", "share_of_atoms": 0.075}], "energy_above_that_mixture_meV_per_atom": 46}, "structure": {"cell": {"a": 4.003, "b": 3.809, "c": 12.195, "beta": 99.33}, "sites": [["Ce", "2e", 0.2025, 0.25, 0.3923], ["Ge", "2e", 0.5835, 0.25, 0.8906], ["O", "2e", 0.7521, 0.25, 0.5019], ["S", "2e", 0.0675, 0.25, 0.1435], ["S", "2e", 0.3476, 0.25, 0.6988]], "relaxed_in": "r²SCAN", "before_relaxation": {"source": "a calculated one, made by putting other elements into a structure from the Materials Project or the Crystallography Open Database and relaxing it with the learned potential PET-OMat", "space_group": "P4/nmm", "origin_choice": 2, "cell": {"a": 3.825, "c": 12.787}, "sites": [["Ce", "2c", 0.25, 0.25, 0.1034], ["Ge", "2c", 0.25, 0.25, 0.6065], ["O", "2a", 0.75, 0.25, 0], ["S", "2c", 0.25, 0.25, 0.3907], ["S", "2c", 0.25, 0.25, 0.8016]]}}, "notes_on_the_results": {"notes": ["The states at the Fermi level are averaged over about 0.1 eV. Its bands overlap so little that this average may be what gives it most of them, so they and the Sommerfeld coefficient are only rough.", "The crystal's relaxation began in space group P4/nmm with 10 atoms in the primitive cell, and didn't keep that symmetry.", "Through its 4 O and 5 S, Ce shares faces with 4 Ce, edges with 4 Ce and 2 Ge, and corners with 4 Ce and 2 Ge. Through its 3 S, Ge shares edges with 2 Ce, and corners with 2 Ce and 2 Ge (Ge–S–Ge 103°).", "The strongest bonds, judged by their lengths, form layers, and the shortest contact between those is Ge–S at 3.37 Å.", "The formation energy is relative to fcc Ce, diamond Ge, O₂ molecules and orthorhombic S₈.", "No lower state came from starting with parallel or opposed spins.", "Any gap is under 0.05 eV, as the valence and conduction bands touch or nearly do. They are at most 0.01 eV apart."]}, "run_times": {"relaxation_and_ground_state": ["The learned potential PET-MAD, first guess at the structure, which DFT may not use (10 atoms): 10 s on 4 vCPUs (Intel Xeon).", "r²SCAN single point, 12 runs (10 atoms): from 15 s (64 k-points, spin-polarised, light settings) to 28 s (256 k-points, spin-polarised, light settings) on 4 vCPUs (Intel Xeon), summing to 4.1 min.", "r²SCAN single point, 8 runs (20 atoms, spin-polarised): from 9 s (98 k-points, light settings) to 65 s (240 k-points) on 16 vCPUs (Intel Xeon), summing to 4.2 min.", "r²SCAN relaxation, 12 runs: from 9 s (10 atoms, 486 k-points, 2 steps) to 7.1 min (20 atoms, 120 k-points, spin-polarised, 14 steps) on 16 vCPUs (Intel Xeon), summing to 24 min.", "r²SCAN relaxation (10 atoms, 196 k-points, 8 steps): 33 s on 4 vCPUs (Intel Xeon).", "r²SCAN single point (20 atoms, 100 k-points, spin-polarised, light settings): 33 s on 16 vCPUs (Intel Xeon).", "r²SCAN single point, 11 runs: from 38 s (10 atoms, 192 k-points, light settings) to 11 min (20 atoms, 98 k-points, spin-polarised, light settings) on 4 vCPUs, summing to 46 min.", "r²SCAN relaxation, 2 runs (20 atoms, spin-polarised): 18 min (240 k-points, 6 steps) and 24 min (112 k-points, 21 steps) on 32 vCPUs (Intel Xeon).", "r²SCAN relaxation (20 atoms, 240 k-points, 2 steps): 4.2 min on 16 vCPUs (Intel Xeon).", "r²SCAN relaxation, 2 runs (10 atoms): 3.0 min (196 k-points, 4 steps) and 4.0 min (480 k-points, 2 steps) on 4 vCPUs (Intel Xeon).", "r²SCAN single point with band energies, 3 runs (10 atoms, 270 k-points): from 72 s (bands at 31 k-points) to 3.2 min (bands at 351 k-points) on 4 vCPUs (Intel Xeon), summing to 7.2 min.", "Together these used 35 vCPU-hours."]}}